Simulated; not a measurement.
{"formula": "MnFe3Al4", "space_group": "P4/mmm", "property": "magnetic moments under pressure", "method": {"name": "r²SCAN, from cells of slightly less and more volume with the shape and atoms relaxed, at 0 K", "program": "dft", "known_error": "In our tests of r²SCAN on three strongly magnetic metals, the net moment's fall with pressure was within 12% of the measured one in two of them, but three times too small in YFe₂, and in 29 crystals whose d ln m/d ln V was 1 or more, another meta-GGA found no magnetic order in half, and typically differed by a factor of two in the rest."}, "notes": ["Those differ slightly, which adds to the error of any difference between the runs, and can by itself fail a check.", "The remaining notes are on the crystal's structure and ground state.", "r²SCAN puts the magnetic metals Cr, Fe and Co too low in energy beside many of their compounds, so one that has been made can seem unstable, most of all where that element is among its competing phases.", "r²SCAN can give a metal moments that are too large, or that the real one lacks, and can choose the wrong order."], "caution": "The crystal's structure or ground state is in some doubt; see the notes after the results.", "values": {"log_moment_slope_with_log_volume": 0.93, "hydrostatic_bulk_modulus_GPa": 129}, "structure": {"cell": {"a": 2.65, "c": 14.861}, "sites": [["Mn", "1a", 0, 0, 0], ["Fe", "1b", 0, 0, 0.5], ["Fe", "2g", 0, 0, 0.2514], ["Al", "2h", 0.5, 0.5, 0.1265], ["Al", "2h", 0.5, 0.5, 0.3753]], "relaxed_in": "r²SCAN", "starting_structure": "a calculated one from the Alexandria database"}, "ground_state": {"method": "r²SCAN", "program": "dft", "energy_above_hull_meV_per_atom": 13, "magnetic_order": "ferrimagnetic"}, "notes_on_the_results": {"notes": ["With 2% less and more volume (steps of 0.02 in ln V), and the shape and atoms relaxed, in the same magnetic order, the pressure changes by +2.71 and −2.47 GPa, which is a bulk modulus of 129 GPa. Each 1% of volume changes a by 0.31% and c by 0.38%.", "The integral of the spin density's size, which is 1.45 μB per atom, changes by −1.87% when squeezed and by +1.85% when stretched, so d ln m/d ln V is 0.93. The net moment changes by −0.014 and +0.016 μB per formula unit.", "The remaining notes are on the crystal's structure and ground state.", "The crystal's relaxation moved far from the starting structure."]}, "run_times": {"this_property": ["r²SCAN relaxation in a fixed cell, 2 runs (8 atoms, 900 k-points, spin-polarised, 3 steps): 41 to 51 s each on 16 vCPUs (AMD EPYC).", "r²SCAN relaxation in a fixed cell, 5 runs (8 atoms, 900 k-points, spin-polarised): from 13 s (1 step) to 23 s (3 steps) on 16 vCPUs (AMD EPYC), summing to 82 s.", "Together these used 46 vCPU-minutes."]}}